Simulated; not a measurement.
{"formula": "SrNb2O3(PO4)2", "space_group": "R-3m", "property": "refractive index and optical absorption", "method": {"name": "r²SCAN by independent particles, moved to HSE06's gap, without excitons, local fields, phonons or spin–orbit coupling", "program": "dft", "known_error": "In our tests on 54 crystals with direct gaps over 1.2 eV, it missed the refractive index measured below the gap by 3% on average, while Abbe numbers were about a quarter too high, and absorption near the edge was often only half the measured."}, "notes": ["The onsets share the error of HSE06's gap. In our tests on 25 oxides of early transition metals to which it gave 2 to 4 eV, HSE06 missed the measured gap, mostly an edge of absorption, by 0.4 eV on average, and was usually too wide.", "The remaining notes are on the crystal's structure and ground state.", "The gap in r²SCAN is typically 20 to 30% too narrow, by our tests."], "structure": {"cell": {"a": 5.273, "c": 27.755}, "sites": [["Sr", "3a", 0, 0, 0], ["Nb", "6c", 0, 0, 0.127], ["P", "6c", 0, 0, 0.3934], ["O", "6c", 0, 0, 0.3394], ["O", "9d", 0.5, 0, 0.5], ["O", "18h", 0.1591, 0.8409, 0.5868]], "relaxed_in": "r²SCAN", "starting_structure": "a calculated one, made by putting other elements into a structure from the Materials Project or the Crystallography Open Database and relaxing it with the learned potential PET-OMat"}, "values": {"refractive_index_at_long_wavelengths": 1.91, "electronic_permittivity": 3.65, "refractive_index_at_589_nm": 1.97, "refractive_index_at_589_nm_by_polarisation": {"across c": 1.99, "along c": 1.94}, "birefringence_at_long_wavelengths": 0.024, "birefringence_at_589_nm": 0.046, "abbe_number": 19, "onset_of_direct_absorption_at_1_per_μm_eV": 3.8, "onset_above_band_gap_eV": 0.42, "onset_of_direct_absorption_at_10_per_μm_eV": 4.31, "direct_absorption_at_589_nm_per_μm": 0, "efficiency_of_an_ideal_solar_cell_0.5_μm_thick_by_direct_absorption_percent": 0.5}, "ground_state": {"method": "r²SCAN", "program": "dft", "energy_above_hull_meV_per_atom": 32, "magnetic_order": "none"}, "notes_on_the_results": {"notes": ["Every transition is moved up by 1.00 eV, which makes the least direct gap 3.38 eV, as in HSE06. That is also its band gap.", "The transition across r²SCAN's least direct gap, at Γ, is weak: its Kane energy 2|p|²/m is 0.04 eV, as a mean over polarisations (0.07 across c and 0.00 along c). That is summed over the 2 transitions within about 0.03 eV of the lowest. The first transition at that point whose mean Kane energy is 1 eV or more lies 0.84 eV higher.", "Direct absorption that is under 1 per μm, but can still matter in a thick piece, begins at the least direct gap of 3.38 eV.", "The polarisations' onsets lie close together: their spread, from where one reaches 1 per μm to where all do, is 0.04 eV.", "Up to 10 eV, the mean ε₂, smoothed, has peaks of 4.7 at 4.7 eV, 3.8 at 6.6 eV and 3.5 at 9.7 eV."]}, "run_times": {"this_property": ["HSE06 single point with band energies (16 atoms, 49 k-points, bands at 3 k-points): 23 s on 16 vCPUs (AMD EPYC).", "r²SCAN single point with independent-particle optics, 2 runs (16 atoms, 81 k-points): 16 s (1 k-point for the optics, 39 empty bands) and 6.0 min (64 empty bands) on 4 vCPUs (AMD EPYC).", "Together these used 31 vCPU-minutes."]}}